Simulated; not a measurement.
{"formula": "BaTiO3", "space_group": "R3m", "property": "point defect", "of": {"defect": "interstitial H"}, "method": {"name": "HSE06 supercell at one k-point, with the atoms relaxed from where r²SCAN left them after a search in PBEsol, and corrected for its size, with r²SCAN's changes of energy in a larger supercell of 130 atoms", "program": "VASP 6.6.1, with our DFT code for the band gap and the permittivities, and pydefect 0.10.1 for the correction", "known_error": "This sort of defect wasn't checked systematically, but donors' levels deeper than 0.1 eV were 0.3 eV from measured ones on average, and anion vacancies' 0.5 eV; those tests had no larger supercell and no relaxation in the hybrid."}, "notes": ["Charges from +1 to −1 were calculated, in a supercell of 60 atoms whose images lie 9.8 Å apart. There, at one mean-value k-point, away from Γ, VASP relaxed 13 defect structures with PBEsol, and then, with r²SCAN, the best at each charge that the defect held. A relaxation stops, often at its first step in the second functional, once it is predicted to gain under 4 meV more in the first or 8 meV in the second, and that gain is counted. One that runs out of steps may have up to 50 meV left. The size correction (after Kumagai and Oba) uses a static permittivity of 24 to 46 by axis.", "Only its likeliest places were calculated, so a lower one may have been missed. Only the nearest neighbours are listed, so longer bonds may be left out.", "In such a compound of Ti, HSE06's gap may be too wide as well as too narrow, and the levels' depths err with it.", "The remaining notes are on the crystal's structure and ground state.", "The gap in r²SCAN is typically 20 to 30% too narrow, by our tests."], "caution": "Some of these results are doubtful; see the notes after them.", "structure": {"cell": {"a": 5.68, "c": 6.994}, "sites": [["Ba", "3a", 0, 0, 0], ["Ti", "3a", 0, 0, 0.4865], ["O", "9b", 0.1635, 0.8365, 0.3496]], "relaxed_in": "r²SCAN", "starting_structure": "a measured one from the Crystallography Open Database"}, "values": {"host_band_gap_eV": 4.2, "stable_charges": [1, 0], "further_charges_may_be_stable": true, "transition_levels": [{"charges": "+1/0", "above_valence_band_eV": 3.44, "below_conduction_band_eV": 0.76}], "capture_of_a_carrier": {"charge_before": 0, "captures": "hole", "zero_phonon_line_eV": 3.44, "relaxation_energy_eV": 0.77, "mean_phonon_energy_meV": 80, "huang_rhys_factor": 9.6, "classical_barrier_to_nonradiative_capture_eV": 2.33, "emission_peak_if_radiative_eV": 2.67, "emission_width_at_300_K_eV": 0.61}}, "ground_state": {"method": "r²SCAN", "program": "our DFT code", "energy_above_hull_meV_per_atom": 0, "magnetic_order": "none"}, "notes_on_the_results": {"notes": ["VASP then relaxed the perfect cell and three of the defect's structures in HSE06, on the same lattice. The perfect cell's atoms moved by up to 0.03 Å, which gained 0.13 eV, and the defect's structures were given the same moves beforehand. The valence-band top is the perfect cell's highest level, moved by r²SCAN's step from its k-point to the true top. The gap of 4.20 eV is HSE06's by our DFT code on r²SCAN's structure, plus the 0.24 eV by which relaxing widened it at the cell's k-point.", "With r²SCAN, VASP also relaxed the states that are stable or nearly so in a larger supercell, of 130 atoms whose images lie 12.7 Å apart, and corrected them likewise. That changed their energies by 0.00 eV at +1 and +0.01 eV at 0. HSE06 wasn't run in that cell, and its energies at those charges are given the same changes.", "As the Fermi level rises through the gap, the defect's charge goes from +1 to 0. (+1/0) lies 3.44 eV above the valence-band top and 0.76 eV below the conduction-band bottom. No negative state was found to be stable in the gap (but no starting structure put a second electron into the first one's distortion).", "Counting from the valence-band top, the study from r²SCAN's energies, in HSE06's gap of 3.96 eV on r²SCAN's structure, has (+1/0) at 3.56 eV. That study's energy at a charge of 0 isn't plain r²SCAN's, whose self-interaction tends to spread a carrier. The trapped electron's energy is taken from its orbital, as calculated in the same structure without that carrier. Not all of that study's levels are settled.", "At a charge of +1, it has 1 O at 0.97 Å. At a charge of 0, with one unpaired electron and 77% of the atoms' spin on one Ti, it has 1 O at 0.97 Å.", "At a charge of −1 it can rearrange, but the best such structure that was found misses being stable by 0.76 eV where it comes nearest: it has 1 Ti at 1.61 Å, 2 O at 1.84 Å and 2 Ba at 2.40 to 2.44 Å.", "The defect's own relaxation in HSE06 gained 0.03 eV at +1, 0.15 eV at 0 and 0.06 eV at −1. With self-interaction taken out, the study in r²SCAN traps an electron 0.41 eV from the conduction-band bottom, at a charge of 0. Methods can differ by half an eV or more on such a carrier, even on one structure.", "From H₂ gas at 1000 K and 1 bar, whatever else that would form, H⁺ costs −1.59 eV with the Fermi level at the valence-band top.", "At a charge of 0 the defect can capture a hole from the valence-band top, which frees 3.44 eV. The atoms then move, by 1.5 amu^½ Å in mass-weighted distance, and give 0.77 eV to phonons, so the emission peaks at 2.67 eV. Of that relaxation, 0.10 eV is the correction for the cell's size, mostly for the ions' polarisation beyond it. The motion and its forces are only those within the cell. By the forces that set off that motion, the phonons' mean energy is 80 meV, and so the Huang–Rhys factor is 9.6. That makes the band 0.58 eV wide at half its height in the cold, and 0.61 eV at 300 K. The two states' parabolas cross 2.3 eV up, which is the classical barrier to capture without light. Any error in HSE06's gap passes into these energies. Stiff modes rule the phonons' mean energy, so the Huang–Rhys factor is a lower bound. In our one test, HSE06 put the emission of C in GaN 0.6 eV too low."]}, "run_times": {"this_property": ["Our DFT code, r²SCAN single point, 2 runs (5 atoms): 6 s (128 k-points) and 8 s (9×9×9 k-mesh) on 4 vCPUs (AMD EPYC).", "Our DFT code, HSE06 single point with band energies (5 atoms, 128 k-points, bands at 2 k-points): 14 s on 16 vCPUs (AMD EPYC).", "Our DFT code, r²SCAN single point with band energies (5 atoms, 250 k-points, bands at 4 k-points): 6 s on 4 vCPUs (AMD EPYC).", "Our DFT code, r²SCAN DFPT Γ-point phonons, permittivity and Born charges with their ground state (5 atoms, 128 k-points, 128-point k-mesh for the density and further k-points of its own for the field's response): 19 s on 4 vCPUs (AMD EPYC).", "pydefect, finite-size charge corrections, 26 runs: 2 to 4 s each on 4 vCPUs, summing to 68 s.", "Its runs, timed or not, include those on the perfect crystal, and the semilocal search for the defect's structures."]}}